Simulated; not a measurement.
{"formula": "La7PS5", "space_group": "Cmcm", "property": "orbital make-up of the electronic states", "method": {"name": "r²SCAN+rVV10, with Löwdin's projections of the states", "program": "our DFT code", "known_error": "In our tests on 61 crystals, our DFT code and VASP agreed within 0.05 eV on a centre and 1 point on a share nine times in ten, but another choice of orbitals often changes a share by 10 to 60% of itself, and typically moves a centre by 0.1 eV, or by 0.3 for an early metal's d and 0.7 for a metal's p."}, "notes": ["Our DFT code projects the states on free atoms' orbitals, made orthogonal by Löwdin's method, and our own script averages over energy, so counts and shares are approximate.", "A shell's centre is the mean energy of the middle 80% of its filled states, over all its element's atoms, and its marks are the means around their 10% and 90% points. Its count includes its share of the bonds, so a formally empty shell has one too.", "Energies are from the Fermi level, and states are counted down to −12 eV, or −17 for La 5d, P 3p and S 3p. A shell may have gaps between its marks, so its centre is a mean and needn't be a level. Weight in a distant band can pull a mark far out, and the centre too.", "Densities of states are of both spins, and are converged to about 5%, except beside narrow peaks and in dips. Those at the Fermi level are averaged over about 0.1 eV, so beside a steep edge they take in its tail.", "The rest of the states lies in shells that aren't named, such as most elements' outer s, or in no orbital, as between the atoms. Most metals' empty p shells aren't projected on, so their neighbours' counts and shares take in part of that weight.", "The d shell of La is wide enough to take in part of the neighbours' states, so its weight in the filled states and at the Fermi level can be too high.", "The f shell of La is empty in the free atom, so its count is mixed in from other states, and its weight in the filled states and at the Fermi level depends much on the projection."], "structure": {"cell": {"a": 4.117, "b": 13.716, "c": 24.087}, "sites": [["La", "4c", 0, 0.4682, 0.25], ["La", "8f", 0, 0.0925, 0.615], ["La", "8f", 0, 0.1929, 0.1846], ["La", "8f", 0, 0.3618, 0.5364], ["P", "4c", 0, 0.8154, 0.25], ["S", "4a", 0, 0, 0], ["S", "8f", 0, 0.2732, 0.0738], ["S", "8f", 0, 0.4481, 0.6434]], "relaxed_in": "r²SCAN+rVV10", "starting_structure": "a calculated one from the Alexandria database"}, "values": {"filled_shells": {"La 5d": {"electrons_per_atom": 2.1, "centre_eV": null, "lower_mark_eV": null, "upper_mark_eV": -0.3}, "La 4f": {"electrons_per_atom": 0.2, "centre_eV": -2.36, "lower_mark_eV": -4.9, "upper_mark_eV": -0.2}, "P 3p": {"electrons_per_atom": 3.7, "centre_eV": -2.84, "lower_mark_eV": -3.3, "upper_mark_eV": -2.4}, "S 3p": {"electrons_per_atom": 4.5, "centre_eV": -4.6, "lower_mark_eV": -5.4, "upper_mark_eV": -3.9}}, "states_at_the_fermi_level_per_eV_per_atom": 0.48, "mean_states_per_eV_per_atom_in_ranges_from_the_fermi_level": {"−1.5 to 0 eV": 0.41, "−0.3 to 0 eV": 0.46, "0 to 0.3 eV": 0.55, "0 to 1.5 eV": 0.93}, "shares_at_the_fermi_level_percent": {"La 5d": 74, "La 4f": 14, "S 3p": 4, "P 3p": 1, "the rest": 7}, "states_at_the_fermi_level_per_eV_per_atom_of_its_element": {"La 5d": 0.66, "La 4f": 0.12, "P 3p": 0.069, "S 3p": 0.046}}, "ground_state": {"method": "r²SCAN+rVV10", "program": "our DFT code", "energy_above_hull_meV_per_atom": 64, "magnetic_order": "none"}, "notes_on_the_results": {"notes": ["Part of La 5d lies far down, among the s bands, which pull its lower mark down to −8.5 eV, and can pull its centre too, which comes out at −2.85 eV, so neither is given as a value.", "Within 1.5 eV of the Fermi level the density of states, per eV and atom and averaged over about 0.1 eV, is highest (2.21) at the upper end of that range. Within 1.5 eV of the Fermi level it is lowest (0.088) at the lower end of that range."]}, "run_times": {"this_property": ["Our DFT code, r²SCAN+rVV10 single point with density of states (26 atoms, 243 k-points, 867-point k-mesh for the density of states): 5.3 min on 16 vCPUs (Intel Xeon)."]}}